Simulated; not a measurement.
{"formula": "CH4O2N2", "space_group": "P2_12_12_1", "property": "band gap", "method": {"name": "HSE06, without phonons or spin–orbit coupling, but for the values that name the coupling", "program": "dft", "known_error": "In our tests on crystals of molecules or rare-gas atoms, HSE06's gap was 2 to 4.6 eV narrower than our G₀W₀'s and 3.8 narrower than one measured band gap, though 0.3 above one edge of absorption."}, "notes": ["HSE06's band edges were sought on its k-mesh, at points where the ground state's bands lie at or near their edges, and where its own levels pointed to a narrower gap. So a place that symmetry doesn't fix is usually taken from those bands, and is only rough.", "Coordinates of k are in the reciprocal axes of the conventional cell."], "structure": {"cell": {"a": 4.578, "b": 7.284, "c": 8.561}, "sites": [["C", "4a", 0.1151, 0.0161, 0.4952], ["H", "4a", 0.0609, 0.2228, 0.8531], ["H", "4a", 0.1559, 0.8491, 0.7718], ["H", "4a", 0.2133, 0.3446, 0.7037], ["H", "4a", 0.2981, 0.5128, 0.9147], ["O", "4a", 0.0431, 0.1249, 0.3869], ["O", "4a", 0.1493, 0.072, 0.0048], ["N", "4a", 0.0456, 0.3418, 0.7864], ["N", "4a", 0.0839, 0.5005, 0.882]], "relaxed_in": "r²SCAN+rVV10", "starting_structure": "a measured one from the Crystallography Open Database"}, "values": {"band_gap_eV": 7.24, "gap_type": "direct", "valence_top_at": "near k = (0.44, 0, 0)", "conduction_bottom_at": "near k = (0.44, 0, 0)", "least_direct_gap_eV": 7.24, "band_gap_with_spin_orbit_eV": 7.24}, "ground_state": {"method": "r²SCAN+rVV10", "program": "dft", "energy_above_hull_meV_per_atom": 133, "band_gap_eV": 5.99, "magnetic_order": "none"}, "notes_on_the_results": {"notes": ["Spin–orbit coupling doesn't change the gap in r²SCAN on this structure, and so is taken not to change HSE06's."]}, "run_times": {"this_property": ["HSE06 single point with band energies (36 atoms, 24 k-points, bands at 8 k-points): 24 s on 16 vCPUs (Intel Xeon).", "r²SCAN single point (36 atoms, 32 k-points): 8 s on 4 vCPUs (AMD EPYC).", "r²SCAN single point (36 atoms, 144 k-points): 8 s on 16 vCPUs (Intel Xeon).", "r²SCAN single point with band energies, 3 runs (36 atoms, 32 k-points): from 6 s (bands at 31 k-points) to 10 s (bands at 69 k-points) on 16 vCPUs (AMD EPYC), summing to 22 s.", "r²SCAN+SOC single point with band energies (36 atoms, 32 k-points, with a search for the band edges over many further k-points): 37 s on 16 vCPUs (AMD EPYC).", "Together these used 25 vCPU-minutes.", "Of these, the runs added for a study of the band edges with spin–orbit coupling (methods run: r²SCAN, r²SCAN+SOC) used 18 vCPU-minutes.", "A calculation may also rest on runs that weren't added for it."]}}